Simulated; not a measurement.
{"formula": "BaAu5In", "space_group": "R-3m", "property": "Bader charges", "method": {"name": "r²SCAN, with Bader's analysis of the density", "program": "our DFT code", "known_error": "In our tests on over 100 crystals, our DFT code's and VASP's mean charges of an element differed by 0.01 e in the median, and by about 0.3 e at most, in perchlorates, where our DFT code's match a calculation with all the electrons."}, "notes": ["Sites are numbered by element in the order of the structure's list, and are given only where an element's atoms differ by 0.05 e or more.", "A Bader charge is not an oxidation state: in a salt it's usually smaller, and in an alloy it also counts how the atoms share the space.", "Our own script averages the atoms' charges, and gives any maximum of the density on a bond between two like atoms of a non-metal or metalloid to those atoms.", "Electrons between the atoms, as in an electride, count as an atom's unless the density has a maximum there.", "The values leave out spin–orbit coupling."], "values": {"mean_charges_e": {"Ba": 1.37, "Au": -0.4, "In": 0.61}, "charges_of_unlike_sites_e": {"Au1": -0.34, "Au2": -0.6, "Au3": -0.35}, "mean_basin_volumes_Å3": {"Ba": 23.7, "Au": 22.0, "In": 20.2}}, "structure": {"cell": {"a": 5.657, "c": 33.327}, "sites": [["Ba", "3a", 0, 0, 0], ["Ba", "3b", 0, 0, 0.5], ["Au", "6c", 0, 0, 0.166], ["Au", "6c", 0, 0, 0.3124], ["Au", "18h", 0.1666, 0.8334, 0.7604], ["In", "6c", 0, 0, 0.393]], "relaxed_in": "r²SCAN", "starting_structure": "a calculated one, made by putting other elements into a structure from the Materials Project or the Crystallography Open Database and relaxing it with the learned potential PET-OMat"}, "ground_state": {"method": "r²SCAN", "program": "our DFT code", "energy_above_hull_meV_per_atom": 9, "magnetic_order": "none"}, "run_times": {"this_property": ["Our DFT code, r²SCAN single point with Bader charges (14 atoms, 392 k-points): 18 s on 16 vCPUs (AMD EPYC)."]}}